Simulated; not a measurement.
{"formula": "RbCl", "space_group": "Fm-3m", "property": "the gap and the moments in a hybrid functional", "method": {"name": "a hybrid functional, starting from the crystal as relaxed in r²SCAN+rVV10", "program": "dft", "settings": {"hybrid": "r2SCAN0"}, "run_in": "r²SCAN0", "as_run": ["The DFT code calculated the crystal as relaxed in r²SCAN+rVV10, with no atom moved, in r²SCAN0, which has 25% exact exchange at every range, with the rest of exchange and correlation from r²SCAN."], "in_general": "Bands and any moments are made self-consistent in the hybrid from the ground state's magnetic order, with atoms held and without spin–orbit coupling. The less a crystal screens, the more exact exchange it needs. In our tests against 125 nonmagnetic solids' measured gaps, HSE06 was mostly nearer where PBE0 gave under 5 eV, which averaged 0.5 too wide. PBE0 was nearer above. Beyond 6.5 eV both fell short. The DFT code gives the levels and the moments, and our own scripts find the band edges among them."}, "notes": ["The DFT code calculated the crystal as relaxed in r²SCAN+rVV10, with no atom moved, in r²SCAN0, which has 25% exact exchange at every range, with the rest of exchange and correlation from r²SCAN."], "structure": {"cell": {"a": 6.547}, "sites": [["Rb", "4a", 0, 0, 0], ["Cl", "4b", 0.5, 0.5, 0.5]], "relaxed_in": "r²SCAN+rVV10", "starting_structure": "a measured one from the Crystallography Open Database"}, "values": {"band_gap_by_r²SCAN0_in_eV": 7.39}, "notes_on_the_results": {"notes": ["Band gap (r²SCAN0): 7.39 eV, direct, at Γ. r²SCAN+rVV10's own gap is 5.53 eV, and direct."]}, "run_times": {"this_calculation": ["r²SCAN0 single point (2 atoms, 4×4×4 k-mesh): 11 s on 16 vCPUs (Intel Xeon)."]}}